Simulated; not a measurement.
{"formula": "Zr2Mn3Ir", "space_group": "R-3m", "property": "Mössbauer parameters", "of": {"nucleus": "193Ir"}, "method": {"name": "r²SCAN", "program": "dft", "known_error": "These runs use the DFT code's usual PAW data, as the ground state did."}, "notes": ["The hyperfine field rests on the calculated magnetic order, leaves out its orbital and dipolar parts, which can be as large, and isn't given as a value. It has hardly been tested at this nucleus, and may be several times off.", "Spin–orbit coupling is left out, which can move the gradients at and beside Ir. In our tests it moved some heavy elements' by next to nothing, and Bi's in Bi₂Se₃ by over half.", "The gradients are those of the magnetic state, whose order, uneven filling of the orbitals or slight distortion can give a site a gradient or an asymmetry that the structure's symmetry forbids.", "The remaining notes are on the crystal's structure and ground state.", "r²SCAN can give a metal moments that are too large, or that the real one lacks, and can choose the wrong order.", "r²SCAN's large moments on Mn made several metals' volumes over 5% too large in our tests."], "caution": "The crystal's structure or ground state is in some doubt; see the notes after the results.", "structure": {"cell": {"a": 5.131, "c": 12.894}, "sites": [["Zr", "6c", 0, 0, 0.3746], ["Mn", "9d", 0.5, 0, 0.5], ["Ir", "3a", 0, 0, 0]], "relaxed_in": "r²SCAN", "starting_structure": "a calculated one from the Alexandria database"}, "values": {"sites": {"Ir": {"isomer_shift_mm_per_s": 1.55, "quadrupole_splitting_mm_per_s": -1.17, "Vzz_1e21_V_per_m2": -7.17, "asymmetry": 0.58, "Vzz_axis": "at 56° to its shortest bond (to Mn)", "contact_hyperfine_field_T": null}}}, "ground_state": {"method": "r²SCAN", "program": "dft", "energy_above_hull_meV_per_atom": 0, "magnetic_order": "ferrimagnetic", "kind_of_order_is_decided_in_this_method": false}, "notes_on_the_results": {"notes": ["The parameters are for atoms at rest. Velocities are for the γ ray of 73 keV. The splitting has the sign of eQVzz, for the ground level's tabulated quadrupole moment Q of +751 mb (Stone, IAEA, INDC(NDS)-0833, 2021).", "At Ir the calculation gives a contact hyperfine field of −17.6 T, counted as positive along the crystal's net spin moment.", "By Löwdin's projections in the DFT code, Ir's d orbitals hold 8.03 electrons, and dxy + dx²−y² − (dxz + dyz)/2 − dz² is +0.02, with z along the axis of Vzz. These counts move charge from anions to cations, so they compare only between sites with like neighbours, and to about 0.03 electron. A positive imbalance makes Vzz more positive, but uneven p orbitals, which aren't counted, often outweigh it.", "The isomer shift is against Ir metal, from the density at the nucleus by a straight line that is fitted to the measured shifts of 7 sites. So few sites make the known error itself unsure, and five of them are complex ions, which we calculated in salts of our own choice.", "The remaining notes are on the crystal's structure and ground state.", "The magnetic order is undecided, since the lowest states are too close to rank with confidence.", "In its magnetic order, a distortion strains the crystal by up to 1.7%, which is averaged out in the structure that is given."]}, "run_times": {"this_property": ["r²SCAN single point with electric field gradients (6 atoms, 16×16×16 k-mesh, spin-polarised): 81 s on 16 vCPUs (Intel Xeon).", "r²SCAN single point with electric field gradients on a coarser k-mesh as a check (6 atoms, 1,872 k-points, spin-polarised): 26 s on 16 vCPUs (Intel Xeon).", "r²SCAN single point (6 atoms, 1,024 k-points, spin-polarised): 51 s on 16 vCPUs (AMD EPYC).", "Together these used 42 vCPU-minutes."]}}